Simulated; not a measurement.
{"formula": "SrCoGe", "space_group": "P4/nmm", "property": "plasma frequency and Fermi velocity", "method": {"name": "r²SCAN+rVV10", "program": "The DFT code and BoltzTraP2 26.3.1", "known_error": "In our tests on 28 metals, its plasma frequencies missed the measured ones by 13% in the median and were mostly too high, most of all in the magnets Fe and FeSn, at 1.7 and 2.6 times the measured."}, "notes": ["BoltzTraP2 interpolated the bands from 340 irreducible k-points. The sums over the Fermi surface are at 300 K, without spin–orbit coupling, averaged over magnetic domains. The plasma frequency is Drude's, unscreened. All electrons are taken to have one mean free path λ, which isn't calculated. Correlations that make electrons heavier are left out.", "These are the figures of the magnetic order that is given, and can change much with that order.", "The remaining notes are on the crystal's structure and ground state.", "r²SCAN puts the magnetic metals Cr, Fe and Co too low in energy beside many of their compounds, so one that has been made can seem unstable, most of all where that element is among its competing phases.", "r²SCAN+rVV10 can give a metal moments that are too large, or that the real one lacks, and can choose the wrong order."], "caution": "The crystal's structure or ground state is in some doubt; see the notes after the results.", "structure": {"origin_choice": 2, "cell": {"a": 4.046, "c": 8.784}, "sites": [["Sr", "2c", 0.25, 0.25, 0.3], ["Co", "2a", 0.75, 0.25, 0], ["Ge", "2c", 0.25, 0.25, 0.86]], "relaxed_in": "r²SCAN+rVV10", "starting_structure": "a calculated one from the Alexandria database"}, "values": {"plasma_frequency_eV": 2.41, "rms_fermi_velocity_1e5_m_per_s": 3.06, "resistivity_times_mean_free_path_1e-16_ohm_m2": 27.7, "lowest_plasma_frequency_eV": 2.39, "highest_plasma_frequency_eV": 2.46, "resistivity_times_mean_free_path_along_best_axis_1e-16_ohm_m2": 26.0, "resistivity_times_mean_free_path_along_worst_axis_1e-16_ohm_m2": 28.6}, "ground_state": {"method": "r²SCAN+rVV10", "program": "dft", "energy_above_hull_meV_per_atom": 136, "magnetic_order": "antiferromagnetic"}, "notes_on_the_results": {"notes": ["The plasma frequency is 2.39 eV in the ab plane and 2.46 along c, with a root mean square of 2.41. On their own k-mesh, these sums have 0.57 states per eV and atom at the Fermi level.", "The resistivity times λ is 28.6 × 10⁻¹⁶ Ω m² in the ab plane and 26.0 along c, with a harmonic mean of 27.7.", "The remaining notes are on the crystal's structure and ground state.", "An estimate puts this formula's other structure higher. It rests on a stored DFT result in the DFT code's r²SCAN+rVV10.", "In its magnetic order, a distortion strains the crystal by up to 0.8%, which is averaged out in the structure that is given."]}, "run_times": {"this_property": ["r²SCAN+rVV10 single point with band energies, 5 runs (12 atoms, 288 k-points, spin-polarised): from 31 s (bands at 60 k-points) to 81 s (bands at 320 k-points) on 16 vCPUs (AMD EPYC), summing to 4.7 min.", "BoltzTraP2, band interpolation and Boltzmann transport, 3 runs (12 atoms, 8 bands): from 3 s (60 irreducible k-points) to 5 s (340 irreducible k-points) on 4 vCPUs (AMD EPYC), summing to 11 s.", "Together these used 75 vCPU-minutes."]}}